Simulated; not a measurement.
{"formula": "Ta2O5", "space_group": "Cm", "property": "dielectric response", "method": {"name": "r²SCAN perturbation theory, at 0 K", "program": "dft", "known_error": "In our tests against measurements, in r²SCAN, electronic permittivities under 5, in transition metals' compounds, were typically 10% off (4 crystals), and static ones from 20 to 40 were 16% off (20, mostly measured at room temperature)."}, "notes": ["The indices and the reflectance, at normal incidence, hold well below the gap and above the vibrations, and the polarisability is by Clausius and Mossotti's relation. A single permittivity is a mean over directions, and the single index and the reflectance follow from the mean electronic permittivity. The principal indices are listed lowest first, and the birefringence is their spread.", "Tensors have x along a and y in the plane of a and b, and a Born tensor is that of the atom at its site's listed position, with a row for each direction of the field. An element's sites are numbered in the structure's order.", "The listed frequencies are harmonic, at Γ and transverse, with each degenerate set given once. Stability away from Γ wasn't calculated.", "The static permittivity is for a cell that keeps its shape, so it leaves out any part from a piezoelectric strain.", "The values leave out spin–orbit coupling.", "The remaining notes are on the crystal's structure and ground state.", "In a wide-gap oxide of Ti, V, Nb, Ta, Mo or W, the gap in r²SCAN is typically 0 to 15% below the measured edge of absorption, by our tests."], "caution": "Some of these results are doubtful; see the notes after them.", "values": {"static_permittivity": 28.7, "electronic_permittivity": 4.83, "ionic_permittivity": 23.8, "refractive_index": 2.2, "principal_refractive_indices": [2.104, 2.186, 2.301], "birefringence": 0.197, "reflectance_below_the_gap": 0.14, "electronic_polarisability_Å3_per_formula_unit": 12.0, "static_permittivity_tensor": [[26.0, 0, -5.2], [0, 30.7, 0], [-5.2, 0, 29.4]], "electronic_permittivity_tensor": [[4.78, 0, -0.43], [0, 4.78, 0], [-0.43, 0, 4.95]], "born_charges_e": [{"site": "Ta1", "mean": 7.13, "tensor": [[7.14, 0, -2.47], [0, 6.64, 0], [-1.34, 0, 7.6]]}, {"site": "Ta2", "mean": 7.39, "tensor": [[5.52, 0, -0.81], [0, 7.22, 0], [-1.32, 0, 9.43]]}, {"site": "Ta3", "mean": 5.5, "tensor": [[4.07, 0, -0.9], [0, 5.75, 0], [-1.55, 0, 6.66]]}, {"site": "Ta4", "mean": 6.97, "tensor": [[7.56, 0, -1.97], [0, 6.65, 0], [-1.77, 0, 6.7]]}, {"site": "Ta5", "mean": 6.64, "tensor": [[7.22, 0.16, 0.7], [0.03, 6.55, 0.4], [0.71, 0.01, 6.15]]}, {"site": "O1", "mean": -3.15, "tensor": [[-2.14, 0, 2.58], [0, -1.31, 0], [2.1, 0, -6.01]]}, {"site": "O2", "mean": -2.47, "tensor": [[-1.23, 0, -0.82], [0, -3.81, 0], [-0.77, 0, -2.37]]}, {"site": "O3", "mean": -2.89, "tensor": [[-1.75, 0, 2.13], [0, -1.19, 0], [1.87, 0, -5.74]]}, {"site": "O4", "mean": -2.35, "tensor": [[-2.93, 0, 1.73], [0, -0.99, 0], [2.06, 0, -3.13]]}, {"site": "O5", "mean": -2.4, "tensor": [[-3.13, 0, 0.08], [0, -3.09, 0], [-0.1, 0, -0.97]]}, {"site": "O6", "mean": -2.56, "tensor": [[-3.47, 0, 0.26], [0, -3.23, 0], [-0.06, 0, -0.98]]}, {"site": "O7", "mean": -2.8, "tensor": [[-2.94, 0, 2.14], [0, -1.26, 0], [2.47, 0, -4.19]]}, {"site": "O8", "mean": -2.7, "tensor": [[-4.04, -0.71, -0.03], [-0.75, -2.9, -0.3], [0.21, 0.19, -1.16]]}, {"site": "O9", "mean": -2.74, "tensor": [[-1.4, -0.51, -1.0], [-0.68, -2.57, -1.68], [-1.03, -1.55, -4.24]]}, {"site": "O10", "mean": -2.68, "tensor": [[-3.73, 1.0, 0.14], [1.01, -3.19, 0.29], [0.19, -0.04, -1.13]]}, {"site": "O11", "mean": -2.7, "tensor": [[-1.4, -0.15, -0.79], [-0.16, -3.59, -0.29], [-0.88, -0.44, -3.12]]}], "infrared_active_frequencies_cm-1": [70, 76, 87, 89, 99, 111, 127, 138, 147, 150, 167, 193, 196, 199, 205, 226, 230, 234, 249, 266, 268, 273, 290, 297, 311, 330, 341, 342, 357, 360, 380, 381, 396, 407, 408, 443, 443, 447, 459, 470, 473, 503, 516, 517, 540, 565, 579, 589, 621, 636, 643, 665, 733, 749, 756, 759, 839, 868, 875, 951], "permittivity_that_each_adds": [0.51, 0.16, 2.2, 0.09, 0.94, 0.36, 0.8, 0.96, 0.66, 0.58, 2.85, 0.32, 1.31, 0.35, 0.67, 0.71, 0.93, 0.03, 0.03, 0.61, 0.01, 0.62, 1.31, 0.03, 0.06, 0.21, 0.32, 1.74, 0.01, 0.03, 0.0, 0.09, 0.19, 0.16, 0.13, 0.3, 0.32, 0.43, 0.06, 0.0, 0.06, 0.53, 0.36, 0.34, 0.4, 0.0, 0.27, 0.0, 0.41, 0.13, 0.06, 0.05, 0.0, 0.01, 0.0, 0.02, 0.07, 0.03, 0.01, 0.0], "other_optical_frequencies_cm-1": [], "highest_polar_longitudinal_frequency_cm-1": 954}, "measured": ["Measured on Ta2O5 (phase not stated): electronic permittivity 4.84 (refractive index squared).", "Measured on Ta2O5 (phase not stated): electronic permittivity 4.84 (from refractive index squared).", "Measured on Ta2O5 (phase not stated): refractive index 2.24 (single crystal, at 514.5 nm).", "Measured on Ta2O5 (phase not stated): refractive index 2.28 (at 400 nm).", "Measured on Ta2O5 (phase not stated): static permittivity 26 (approximate).", "Measured on Ta2O5 (phase not stated): static permittivity 26.", "Measured on Ta2O5 (phase not stated): static permittivity 25 (bulk material)."], "structure": {"cell": {"a": 12.646, "b": 6.989, "c": 7.149, "beta": 121.84}, "sites": [["Ta", "2a", 0, 0, 0], ["Ta", "2a", 0.0483, 0, 0.5536], ["Ta", "2a", 0.4796, 0, 0.4523], ["Ta", "2a", 0.5438, 0, 0.0457], ["Ta", "4b", 0.2739, 0.2641, 0.0405], ["O", "2a", 0.0739, 0, 0.3191], ["O", "2a", 0.3158, 0, 0.161], ["O", "2a", 0.5091, 0, 0.7394], ["O", "2a", 0.5946, 0, 0.3662], ["O", "2a", 0.7285, 0, 0.1449], ["O", "2a", 0.8262, 0, 0.9456], ["O", "2a", 0.9562, 0, 0.7042], ["O", "4b", 0.1249, 0.208, 0.0603], ["O", "4b", 0.165, 0.1948, 0.737], ["O", "4b", 0.4239, 0.2005, 0.9943], ["O", "4b", 0.4255, 0.269, 0.3751]], "relaxed_in": "r²SCAN", "starting_structure": "a calculated one from the Materials Project"}, "ground_state": {"method": "r²SCAN", "program": "dft", "energy_above_hull_meV_per_atom": 56, "magnetic_order": "none"}, "notes_on_the_results": {"notes": ["The k-mesh may be coarse for the vibrations. It wasn't refined further, since a small error in their forces would change the static permittivity by under 4%.", "Of the 23.8 that the ions add to the mean permittivity, 2.85 comes from the vibration at 167 cm⁻¹ (kinetic energy 59% O and 41% Ta) and 2.20 from that at 87 cm⁻¹ (83% Ta and 17% O). The lowest vibration that adds 0.1 or more is at 70 cm⁻¹ (93% Ta), and adds 0.51. The polar vibrations' mean frequency, weighted by what each adds and taken over inverse squares, is 155 cm⁻¹.", "The lowest optical vibration's kinetic energy is 93% Ta, and the highest one's 100% O.", "The remaining notes are on the crystal's structure and ground state.", "The crystal's relaxation began in space group P1 with 21 atoms in the primitive cell, and ended within 0.03 Å of the higher symmetry of space group Cm.", "The crystal lies 56 meV per atom above another structure of this formula, one built by analogy with a form of Nb₂O₅, in space group C2/c.", "Another structure of this formula, one from the Materials Project in space group C2/m, lies 42 meV per atom below the crystal."]}, "run_times": {"this_property": ["r²SCAN DFPT Γ-point phonons, permittivity and Born charges with their ground state (21 atoms, 48 k-points, further k-points of its own for the field's response): 58 s on 16 vCPUs (AMD EPYC)."]}}